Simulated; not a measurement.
{"property": "adsorption energy", "adsorbate": "MoF6", "adsorbate_name": "molybdenum hexafluoride", "adsorbate_formula": "F6Mo", "surface": "bare α-Al₂O₃(0001)", "series": ["Adsorption of compounds of Mo on bare α-Al₂O₃(0001), changing the ligands", "Adsorption of the compounds MF6 on bare α-Al₂O₃(0001), changing the central atom M", "Adsorption of MoF6 on bare oxides, changing the oxide", "Adsorption of MoF6 on α-Al₂O₃(0001), changing how the surface is ended"], "definition": "The energy of the slab with one adsorbate, less those of the relaxed clean slab and the free adsorbate, so that a negative one means binding. It has no zero-point, thermal or spin–orbit term.", "method": "Plane-wave PAW DFT, with a dipole correction and Gaussian smearing of 0.01 eV, extrapolated to none. r²SCAN+rVV10 relaxed the slabs at a cutoff of 570 eV with the Γ point. rev-vdW-DF2, RPBE-D3, HSE06-D3 and ωB97M-V are self-consistent single points on those structures, at 510 eV (570 for ωB97M-V). D3 is the dftd3 library's, with zero damping for RPBE and Becke–Johnson damping for HSE06. The free adsorbate is in a box, at Γ. The DFT code's cutoffs are the middle of a smooth edge, and its single points have its search for lower electronic states. The slab's runs have no spin, and that with the adsorbate was tested for a magnetic state.", "slab": "The slab was cut from the bulk crystal, with 4 Al–O₃–Al layers, of which the lowest is held. Its back is bare and relaxed. Its cell has 56 Al and 84 O, and one adsorbate on one side, which is 0.73 per nm².", "search": "The learned potential PET-MAD with D3 and another learned potential proposed poses from 240 starts and 48 further moves. DFT took a few steps in 12 trials, and went on to relax 4. The search was for the whole molecule, and didn't look for its reactions, whose products may lie much lower. Starts were put in contact, so a barrier may lie between the gas and a structure here.", "known_errors": "Against 25 measured energies of small molecules on bare MgO, TiO₂ and ZnO, r²SCAN+rVV10 passed our check. It missed them by 0.12 eV on average (20% of their mean), always binding too strongly, and changes between like cases by 0.08 eV (23%). The other methods' errors in the energies were 9% in rev-vdW-DF2, 17% in RPBE-D3, 24% in HSE06-D3 and 19% in ωB97M-V. None of those adsorbates had F or Mo, so this case counts as unchecked. In 76 adsorptions of molecules on silicon and, less often, its oxide and nitride, mostly weak ones, the mean differences from our values corrected to CCSD(T) were 8% (0.05 eV) for r²SCAN+rVV10, 10% for rev-vdW-DF2, 12% for ωB97M-V, 15% for RPBE-D3 and 17% for HSE06-D3. In 70 random cases, two searches that were at least as thorough as this one differed by over 0.05 eV in five (by up to 1.2 eV, or about 50%), and in a sixth only one of them found a minimum with the molecule whole. So a lower structure is missed in a few per cent or more. In 25 cases, 1.3 to 2 times the area moved the energy by 0.02 eV on average (1%), and 0.19 at most. In 27 cases on nine crystalline faces, a slab half as thick again moved it by 0.01 eV on average (1%) and 0.08 at most, but on rutile TiO₂(110) the thickness moved it by up to 0.3 eV (12%).", "doubts": ["Some of these results are doubtful; see the notes after them."], "adsorption_energy_eV": {"r²SCAN+rVV10": -2.32, "rev-vdW-DF2": -2.02, "RPBE-D3": -1.96, "HSE06-D3": -2.11, "ωB97M-V": -2.19}, "agreement": "The 5 functionals agree on the sign. They span 0.36 eV, or 16% of r²SCAN+rVV10's value.", "lower_product_from_another_start": {"about": "So in r²SCAN+rVV10 the whole adsorbate is at best metastable. The barrier to this wasn't calculated and may be high, and other products may lie lower.", "binding": "It is split into F4Mo (bonded to the surface's Al and O) and 2 × F (bonded to the surface's Al). Within the adsorbate 2 Mo–F bonds opened. Within the slab 1 Al–O bond opened.", "energy_from_the_same_zero_eV": {"r²SCAN+rVV10": -4.06, "rev-vdW-DF2": -3.68, "RPBE-D3": -3.61, "HSE06-D3": -3.86, "ωB97M-V": -3.94}}, "in_r²SCAN+rVV10": {"geometry": {"about": "A bond here is a distance within 0.4 Å of the sum of two covalent radii, or 0.3 Å with H.", "binding": "Its Mo is bonded to 1 O of the surface; 2 of its F are each bonded to 1 Al of the surface. Within the slab 1 Al–O bond opened.", "bonds_to_the_surface": {"adsorbate Mo (which had bonds to 6 F) to surface O (which had bonds to 3 Al)": {"ang": [1.83], "bond_index_ICOBI": [1.15]}, "adsorbate F (which had bonds to 1 Mo) to surface Al (which had bonds to 3 O)": {"ang": [1.72, 1.77], "bond_index_ICOBI": [0.48, 0.44]}}, "height_of_its_lowest_F_over_the_outermost_Al_and_O_ang": 2.02, "its_most_changed_bonds_free_and_adsorbed_ang": {"Mo–F": [[1.829, 2.279], [1.829, 2.15], [1.829, 1.855], [1.829, 1.853]]}, "largest_move_in_the_slab_but_for_H_ang": {"O": 0.94}, "shortest_distance_to_its_periodic_images_ang": 8.68}, "parts_of_the_energy_eV": {"straining_the_slab": 3.83, "straining_the_adsorbate": 4.4, "joining_the_two_in_those_shapes": -10.55}, "rVV10's_term_within_the_whole_eV": -0.34, "bader_charges_e": {"net_on_the_adsorbate's_atoms": -0.67, "at_its_closest_bonds_before_and_after": {"adsorbate Mo (which had bonds to 6 F)": [3.25, 3.12], "surface O (which had bonds to 3 Al)": [-1.71, -1.2], "adsorbate F (which had bonds to 1 Mo)": [-0.54, -0.81], "surface Al (which had bonds to 3 O)": [2.55, 2.59]}}, "dipole_of_the_free_adsorbate_debye": 0.0, "shift_of_the_vacuum_level_on_adsorption_eV": 0.66, "structure": {"about": "In Å, from the slab's nearest atom, with z along the outward normal.", "cell_ang": [[12.576, 0.0, 0.0], [-6.288, 10.891, 0.0], [0.0, 0.0, 28.0]], "adsorbate": ["Mo -0.93 2.12 1.92", "F -1.80 0.74 2.73", "F -0.76 4.19 1.38", "F 0.83 2.47 2.27", "F -1.17 3.04 3.51", "F 0.19 0.15 1.71", "F -2.66 2.66 1.54"], "nearest_atoms_of_the_slab": ["Al 0.00 0.00 0.00", "Al -0.92 4.85 -0.26", "O -0.66 1.80 0.13", "O 0.58 4.27 -0.89", "O -2.21 3.87 -0.84", "O -3.00 1.23 -0.77", "O 1.47 -0.31 -0.78", "Al -4.56 1.82 -0.49", "O -1.32 -0.80 -0.71", "O -1.20 6.50 -0.72", "O -4.82 3.47 -0.74", "Al -1.94 2.35 -1.68", "O 2.15 2.31 -0.78", "O 0.57 -2.74 -0.71", "Al 0.95 2.94 -2.11"]}}, "orbital_levels_from_the_vacuum_eV": {"about": "A thin slab's edges differ from a thick crystal's, and may be those of either face. An empty level within 1.2 eV of the vacuum is left out.", "r²SCAN+rVV10": {"clean_slab_over_the_whole_zone": {"highest_filled": -6.63, "lowest_empty": -1.29}, "free_adsorbate": {"highest_filled": -11.13, "lowest_empty": -6.26}, "with_the_adsorbate_on_the_mesh": {"highest_filled": -7.17, "lowest_empty": -5.92, "shares_of_those_on_the_adsorbate": [0.01, 0.88]}}, "HSE06": {"clean_slab_over_the_whole_zone": {"highest_filled": -7.37}, "free_adsorbate": {"highest_filled": -12.32, "lowest_empty": -6.09}, "with_the_adsorbate_on_the_mesh": {"highest_filled": -7.97, "lowest_empty": -5.7, "shares_of_those_on_the_adsorbate": [0.01, 0.89]}}}, "notes_on_the_results": {"doubts": ["It counts as whole, but has 1 Mo–F bond stretched by over 18%, and so has gone part of the way to a reaction."]}, "runs_below": "They are those on the slab with its adsorbate, and any that ran out of memory. The references' had like inputs, and are left out with their warnings. The first steps were stopped after six on purpose, which the DFT code can call a failure.", "run_times": ["relaxations with a learned potential, and not DFT (147 atoms): 31 s on one shared H100.", "search for poses with the learned potential PET-MAD-S 1.6.0 and D3 (147 atoms): 1,466 s on 16 vCPUs (AMD EPYC).", "r²SCAN+rVV10 first steps from several poses in the DFT code, 4 runs (147 atoms): 140 to 376 s each on 8 vCPUs (AMD EPYC).", "r²SCAN+rVV10 relaxation, 4 runs (147 atoms): 92 to 250 s each on 8 vCPUs (AMD EPYC).", "r²SCAN+rVV10 single point, 2 runs (147 atoms): 199 to 352 s each on 8 vCPUs (AMD EPYC).", "rev-vdW-DF2 and RPBE single points, 2 runs (147 atoms): 53 to 58 s each on 8 vCPUs (AMD EPYC).", "HSE06 single point, 2 runs (147 atoms): 19 s each on one H200.", "ωB97M-V single point, 2 runs (147 atoms): 17 to 26 s each on one H200."]}